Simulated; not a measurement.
{"formula": "AlCrSbO6", "space_group": "P4_2nm", "property": "Mössbauer parameters", "of": {"nucleus": "121Sb"}, "method": {"name": "r²SCAN", "program": "dft", "known_error": "In our tests its isomer shifts missed 16 measured ones by 0.5 mm/s on average, and its quadrupole couplings missed 83 measured ones of various elements, three of them Sb's, by 10% in the median."}, "notes": ["The parameters are for atoms at rest. Velocities are for the γ ray of 37.13 keV. They are calculated without the U, on the structure and in the magnetic order that r²SCAN+U gave. The coupling is eQVzz, for the ground level's tabulated quadrupole moment Q of −543 mb (Stone, IAEA, INDC(NDS)-0833, 2021).", "The hyperfine field rests on the calculated magnetic order, leaves out its orbital and dipolar parts, and isn't given as a value. At Sb in Pd₂MnSb it was 15% too large (Phys. Rev. C 13, OSTI 7362589).", "The isomer shift is against InSb, from the density at the nucleus by a straight line that is fitted to the measured shifts of 16 sites. In our tests that line put InSb itself at +0.47 mm/s, and not at zero. How well it ranks similar crystals hasn't been tested.", "Spin–orbit coupling is left out, which can move the gradients at and beside Sb. In our tests it moved some heavy elements' by next to nothing, and Bi's in Bi₂Se₃ by over half.", "The gradients are those of the magnetic state, whose order, uneven filling of the orbitals or slight distortion can give a site a gradient or an asymmetry that the structure's symmetry forbids.", "The remaining notes are on the crystal's structure and ground state.", "r²SCAN+U can choose the wrong magnetic order, or give one to a crystal that really has none."], "caution": "The crystal's structure or ground state is in some doubt; see the notes after the results.", "values": {"sites": {"Sb": {"isomer_shift_mm_per_s": 8.15, "quadrupole_coupling_mm_per_s": -1.84, "Vzz_1e21_V_per_m2": 4.21, "asymmetry": 0.41, "Vzz_axis": "at right angles to c", "contact_hyperfine_field_T": null}}}, "structure": {"cell": {"a": 4.482, "c": 8.913}, "sites": [["Al", "2a", 0, 0, 0], ["Cr", "2a", 0, 0, 0.3313], ["Sb", "2a", 0, 0, 0.6642], ["O", "4c", 0.1893, 0.1893, 0.1632], ["O", "4c", 0.1998, 0.1998, 0.8365], ["O", "4c", 0.2001, 0.2001, 0.494]], "relaxed_in": "r²SCAN+U (U = 1 eV on Cr)", "starting_structure": "a calculated one from the Alexandria database"}, "ground_state": {"method": "r²SCAN+U", "program": "dft", "energy_above_hull_meV_per_atom": 21, "magnetic_order": "antiferromagnetic"}, "notes_on_the_results": {"notes": ["At Sb the calculation gives a contact hyperfine field of size 18.8 T.", "By Löwdin's projections, Sb's valence shell holds 0.97 s and 1.73 p electrons, of which the p orbital along the axis of Vzz holds 0.57 electrons, and the two across it 0.58 each on average. These counts move charge from anions to cations, so they compare only between sites with like neighbours, and to about 0.03 electron. In our tests an imbalance of under 0.2 electron followed the gradient poorly. In a few test crystals an s electron was worth about −19 mm/s of shift, and a p electron +1.", "The remaining notes are on the crystal's structure and ground state.", "The electrons with a U may settle in several states, and this is the lowest that a search found in this cell.", "In our tests on oxides of tetravalent or pentavalent Cr, so narrow a gap in r²SCAN with a U was typically a quarter of HSE06's. So it may be several times too narrow, though the only one that we could set against measurement was too wide."]}, "run_times": {"this_property": ["r²SCAN single point (36 atoms, 32 k-points, spin-polarised): 71 s on 4 vCPUs (AMD EPYC).", "r²SCAN single point, 2 runs (36 atoms, 147 k-points, spin-polarised): 48 to 56 s each on 16 vCPUs (AMD EPYC).", "r²SCAN single point with electric field gradients (36 atoms, 147 k-points, spin-polarised): 42 s on 16 vCPUs (AMD EPYC).", "Together these used 44 vCPU-minutes."]}}